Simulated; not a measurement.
{"formula": "Li4ZnSeO6", "space_group": "C2", "property": "orbital make-up of the electronic states", "method": {"name": "r²SCAN, with Löwdin's projections of the states", "program": "our DFT code", "known_error": "In our tests on 61 crystals, our DFT code and VASP agreed within 0.05 eV on a centre and 1 point on a share nine times in ten, but another choice of orbitals often changes a share by 10 to 60% of itself, and typically moves a centre by 0.1 eV, or by 0.3 for an early metal's d and 0.7 for a metal's p."}, "notes": ["Our DFT code projects the states on free atoms' orbitals, made orthogonal by Löwdin's method, and our own script averages over energy, so counts and shares are approximate.", "A shell's centre is the mean energy of the middle 80% of its filled states, over all its element's atoms, and its marks are the means around their 10% and 90% points. Its count includes its share of the bonds, so a formally empty shell has one too.", "What a shell has below the lowest energy that is counted, as in the 2s bands of N, O and F, is left out, so its count can be short.", "In our tests against measurement (in arXiv:1505.05245 and arXiv:2007.11150), r²SCAN put the d states of Zn and Cd 1.6 to 3.2 eV too high.", "Energies are from the valence-band top, and states are counted down to −12 eV, or −17 for Zn 3d. A shell may have gaps between its marks, so its centre is a mean and needn't be a level. Weight in a distant band can pull a mark far out, and the centre too.", "The shares of the highest filled and the lowest empty state are means over any states that are degenerate with them. Those within 0.3 eV can differ, since a flatter band nearby can outweigh that state.", "These states are calculated without spin–orbit coupling, which would split Se 4p.", "The remaining notes are on the crystal's structure and ground state.", "The gap in r²SCAN is typically 20 to 30% too narrow, by our tests."], "caution": "Some of these results are doubtful; see the notes after them.", "values": {"filled_shells": {"Zn 3d": {"electrons_per_atom": 9.9, "centre_eV": -4.25, "lower_mark_eV": -5.3, "upper_mark_eV": -1.9}, "Se 4p": {"electrons_per_atom": 1.4, "centre_eV": -6.42, "lower_mark_eV": -6.8, "upper_mark_eV": -4.7}, "O 2p": {"electrons_per_atom": 5.1, "centre_eV": -2.7, "lower_mark_eV": -6.1, "upper_mark_eV": -0.6}}, "shares_within_0.3_eV_of_the_valence_band_top_percent": {"O 2p": 84, "Zn 3d": 14, "the rest": 2}, "shares_within_0.3_eV_of_the_conduction_band_bottom_percent": {"O 2p": 47, "the rest": 53}, "shares_of_the_highest_filled_state_percent": {"O 2p": 86, "Zn 3d": 13, "the rest": 1}, "shares_of_the_lowest_empty_state_percent": {"O 2p": 42, "Zn 3d": 1, "the rest": 57}}, "structure": {"cell": {"a": 5.08, "b": 8.76, "c": 5.024, "beta": 110.42}, "sites": [["Li", "2a", 0, 0, 0], ["Li", "2a", 0, 0.3151, 0], ["Li", "2a", 0, 0.6649, 0], ["Li", "2b", 0, 0.8277, 0.5], ["Zn", "2b", 0, 0.4929, 0.5], ["Se", "2b", 0, 0.1599, 0.5], ["O", "4c", 0.2192, 0.1596, 0.2844], ["O", "4c", 0.2184, 0.3075, 0.729], ["O", "4c", 0.2225, 0.0152, 0.7289]], "relaxed_in": "r²SCAN", "starting_structure": "a calculated one from the Open Quantum Materials Database"}, "ground_state": {"method": "r²SCAN", "program": "our DFT code", "energy_above_hull_meV_per_atom": 22, "magnetic_order": "none"}, "notes_on_the_results": {"notes": ["The rest of the states lies in shells that aren't named, such as most elements' outer s, or in no orbital, as between the atoms. At the conduction-band bottom it is so large that the named shells are a poor description. Most metals' empty p shells aren't projected on, so their neighbours' counts and shares take in part of that weight."]}, "run_times": {"this_property": ["Our DFT code, r²SCAN single point with density of states (12 atoms, 6×6×6 k-mesh, 2,028-point k-mesh for the density of states): 38 s on 16 vCPUs (Intel Xeon)."]}}